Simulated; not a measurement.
{"series": "Selective deposition: AlEt₃ [triethylaluminium], after SiMe₃(NMe₂) [(dimethylamino)trimethylsilane], on two surfaces. The first is each member in turn, and the second is amorphous SiO₂ with 4.1 OH per nm²", "what_changes": "the first surface", "about": "These values are gathered from the members' own records, and the series may have further members that aren't given here. A pair of members is compared in the methods that have both. The methods disagree on it if two put it in opposite orders, each by more than any stated margin, and it's otherwise too close to tell if one is within that margin. Signs are counted likewise. A percentage is null where the mean size is within the margin. Agreement between methods doesn't show that they're right.", "quantities": [{"quantity": "the inhibitor's binding energy on the first clean surface less that on the second, in eV, which is negative where the first binds it more strongly", "methods_and_checks": ["Plane-wave PAW DFT, on periodic slabs. Learned potentials quenched any glass and proposed the poses and paths, and r²SCAN+rVV10 refined the lowest, so it gives the structures, bond lengths and charges. The other functionals' energies are single points on those structures, with hybrids only where the slab has a gap. A lower pose or path may exist, and only a few sorts of first reaction were searched. This method's transition states missed our check against measurements: r²SCAN+rVV10 put 18 of 19, mostly of small molecules on silicon and metals, lower against the gas than experiments do, and was off by 0.38 eV on average (76% of their mean size, or 3.7 decades in a rate at 250 °C), and rev-vdW-DF2 by 0.30 eV (59%). A second check judged r²SCAN+rVV10's mean errors by pass marks that we fixed beforehand. Its measurements are mostly of small molecules, and its desorptions mostly of weakly bound ones, near 200 K. The 55 free-energy barriers to desorption from metals were 22% off, mostly too high, which passes, but is no better than guessing one value for all (rev-vdW-DF2 was 30% off, mostly too low, and misses). Without Au and Ag r²SCAN+rVV10's error is 32%, which would miss. The 31 on bare oxides and graphite were 18% off, which passes (rev-vdW-DF2 was 29% off, and misses). The 20 prefactors of desorption were 1.5 decades off, mostly too high, which only just passes, but is no better than guessing one value for all. The 16 free-energy barriers to a first reaction on metals were 26% off, mostly too low, which misses (rev-vdW-DF2 was 26% off, mostly too low, and misses). The 14 free-energy barriers to a layer's decomposition on metals were 51% off, mostly too high, which misses, and is no better than guessing one value for all (rev-vdW-DF2 was 50% off, and misses). The worst was four times too high, in a perfect layer that left its fragments no free site, and 3 more layers gave no value. The 10 chances that a precursor reacts at a collision were 4.2 decades off, too high in 8, which misses, and is no better than guessing one value for all (rev-vdW-DF2 was 4.0 decades off, too high in 8, and misses). About half of those references are our estimates from the dose that saturates a face, whereas the calculation is for its best site. The 12 chances that H₂ or CH₄ reacts at a collision with a metal were 1.6 decades off, too high in 12, which passes (rev-vdW-DF2 was 1.0 decades off, too high in 10, and passes). The 43 full layers' densities were 27% off, which misses. On metals the outcome was right for 42 of 43 molecules that react on heating, and 18 of 27 that leave whole, which misses. Another 5 of its slowest cases hadn't ended. No rate was checked for a precursor of Mo, Ru or Hf, on a native oxide, or for any precursor on a layer. These are calculated steps on ideal slabs, and no forecast of whether or where a film grows, even where the methods agree. A rule that we built on such steps called 22 of 50 published cases of selective deposition rightly (44%), where always saying “no selectivity” gets 25."], "members": [{"member": "bare Cu(111)", "r²SCAN+rVV10": 0.15, "rev-vdW-DF2": 0.4, "optB88-vdW": 0.49}, {"member": "bare Mo(110)", "r²SCAN+rVV10": -0.25, "rev-vdW-DF2": -0.04, "optB88-vdW": 0.15}, {"member": "bare Ru(0001)", "r²SCAN+rVV10": -0.37, "rev-vdW-DF2": -0.04, "optB88-vdW": 0.14}, {"member": "bare W(110)", "r²SCAN+rVV10": -0.3, "rev-vdW-DF2": -0.05, "optB88-vdW": 0.16}], "agreement": {"margin": 0.05, "all methods": {"on_each_member's_sign": {"agree": 1, "disagree": 3}, "on_each_pair's_order": {"agree": 3, "disagree": 0, "too_close_to_tell": 3}}, "rev-vdW-DF2 against r²SCAN+rVV10": {"on_each_member's_sign": {"agree": 1, "disagree": 0, "too_close_to_tell": 3}, "on_each_pair's_order": {"agree": 3, "disagree": 0, "too_close_to_tell": 3}, "mean_difference": 0.26, "mean_absolute_difference_as_percent_of_the_mean_size": 97.2, "mean_absolute_difference_in_changes_between_members_as_percent_of_their_mean_size": 22.4}, "optB88-vdW against r²SCAN+rVV10": {"on_each_member's_sign": {"agree": 1, "disagree": 3}, "on_each_pair's_order": {"agree": 3, "disagree": 0, "too_close_to_tell": 3}, "mean_difference": 0.427, "mean_absolute_difference_as_percent_of_the_mean_size": 159.8, "mean_absolute_difference_in_changes_between_members_as_percent_of_their_mean_size": 35.4}}}]}